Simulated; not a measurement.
{"formula": "KScO2", "space_group": "R-3m", "property": "point defect", "of": {"defect": "N on O's site"}, "method": {"name": "HSE06 supercell at one k-point, with the atoms held where r²SCAN left them after a search in PBEsol, and corrected for its size", "program": "VASP 6.6.1, with our DFT code for the band gap and the permittivities, and pydefect 0.10.1 for the correction"}, "notes": ["Charges from +3 to −1 were calculated, in a supercell of 64 atoms whose images lie 9.6 Å apart. There, at one mean-value k-point, away from Γ, VASP relaxed 20 defect structures with PBEsol, and then, with r²SCAN, the best at each charge that the defect held. A relaxation stops, often at its first step in the second functional, once it is predicted to gain under 4 meV more in the first or 8 meV in the second, and that gain is counted. One that runs out of steps may have up to 50 meV left. The size correction (after Kumagai and Oba) uses a static permittivity of 8.4 to 19.0 by axis.", "Each charge's spin was chosen at a k-point that splits degenerate levels, and in PBEsol unless another came close there, so a higher one may be the true one. Only the nearest neighbours are listed, so longer bonds may be left out.", "The remaining notes are on the crystal's structure and ground state.", "The gap in r²SCAN is typically 20 to 30% too narrow, by our tests."], "caution": "Some of these results are doubtful; see the notes after them.", "values": {"host_band_gap_eV": 5.36, "stable_charges": [3, 2, 0, -1], "further_charges_may_be_stable": true, "transition_levels": [{"charges": "+3/+2", "above_valence_band_eV": 0.29, "below_conduction_band_eV": 5.07}, {"charges": "+2/0", "above_valence_band_eV": 1.32, "below_conduction_band_eV": 4.04}, {"charges": "0/-1", "above_valence_band_eV": 2.19, "below_conduction_band_eV": 3.17}]}, "structure": {"cell": {"a": 3.213, "c": 18.314}, "sites": [["K", "3a", 0, 0, 0], ["Sc", "3b", 0, 0, 0.5], ["O", "6c", 0, 0, 0.226]], "relaxed_in": "r²SCAN", "starting_structure": "a calculated one from the Materials Project"}, "ground_state": {"method": "r²SCAN", "program": "our DFT code", "energy_above_hull_meV_per_atom": 0, "magnetic_order": "none"}, "notes_on_the_results": {"notes": ["VASP then ran HSE06 on five of the defect's structures and on the perfect cell, with the atoms held. Those are the states that were stable in r²SCAN or might become so, and the hybrid hasn't tested any other charge. The valence-band top is the perfect cell's highest level, moved by r²SCAN's step from its k-point to the true top, and the gap of 5.4 eV is HSE06's by our DFT code.", "As the Fermi level rises through the gap, the defect's charge goes from +3 to +2, then 0, then −1. (+3/+2) lies 0.29 eV above the valence-band top and 5.07 eV below the conduction-band bottom. (+2/0) lies 1.32 eV above the valence-band top and 4.04 eV below the conduction-band bottom. It takes more than one electron at once, but there the charge +1 lies 0.01 eV higher, so near that a negative U isn't shown. (0/−1) lies 2.19 eV above the valence-band top and 3.17 eV below the conduction-band bottom.", "Counting from the valence-band top, the study from r²SCAN's energies, in the same gap, has (+3/+2) at 0.41 eV; (+2/+1) at 1.02 eV; (+1/0) at 1.31 eV; (0/−1) at 2.16 eV.", "At a charge of −1, it has 3 Sc at 2.08 Å and 3 K at 2.71 Å, where O had 3 Sc at 2.15 Å and 3 K at 2.70 Å. At a charge of 0, with one unpaired electron and 75% of the atoms' spin on one N, it has 3 Sc at 2.20 Å and 3 K at 2.70 Å, where O had 3 Sc at 2.15 Å and 3 K at 2.70 Å. At a charge of +2, with one unpaired electron and 64% of the atoms' spin on one N, it has 1 O at 1.42 Å, 2 Sc at 2.13 Å and 1 K at 2.81 Å, where O had 3 Sc at 2.15 Å and 3 K at 2.70 Å (of which 2 K are now 3.22 Å away and 1 Sc is now 2.58 Å away), and lies 0.7 Å off the site, and one O atom has moved 0.7 Å towards the defect's site. At a charge of +3, with two unpaired electrons and 58% of the atoms' spin on one N, it has 1 O at 1.32 Å and 2 Sc at 2.20 Å, where O had 3 Sc at 2.15 Å and 3 K at 2.70 Å (of which 3 K are now 2.92 to 3.28 Å away and 1 Sc is now 2.56 Å away), and lies 0.7 Å off the site, and one O atom has moved 0.8 Å towards the defect's site.", "At a charge of +3, HSE06 leaves a force of 1.5 eV/Å, net of any in the perfect cell, on an atom, so that state might gain up to some tenths of an eV by relaxing.", "That near the valence-band top, and at so high a charge, (+3/+2) may not lie in the gap at all, given the error of the correction for the cell's size.", "In the study in r²SCAN, the last hole at a charge of +3 is bound hardly more deeply, if at all, than one that traps itself in the perfect crystal, which gains 0.43 eV with its self-interaction avoided. So it may belong or pass to the host, and that charge may not be stable. HSE06 often makes so wide a gap too narrow, by a few tenths of an eV or, in the widest, by over 2 eV, so levels may lie further from one edge or both than is given, and one just inside the true gap may be missed."], "on_the_method": {"known_error": "Only two deep acceptors' levels were checked, which were 0.06 and 0.13 eV deeper than measured."}}, "run_times": {"this_property": ["Our DFT code, r²SCAN single point (4 atoms, 196 k-points): 2 s on 4 vCPUs (AMD EPYC).", "Our DFT code, HSE06 single point with band energies (4 atoms, 100 k-points, bands at 4 k-points): 77 s on 16 vCPUs (Intel Xeon).", "Our DFT code, r²SCAN single point with band energies (4 atoms, 432 k-points, bands at 4 k-points): 4 s on 4 vCPUs (AMD EPYC).", "Our DFT code, r²SCAN DFPT Γ-point phonons, permittivity and Born charges with their ground state (4 atoms, 196 k-points, further k-points of its own for the field's response): 13 s on 4 vCPUs (AMD EPYC).", "pydefect, finite-size charge corrections, 27 runs: 2 to 3 s each on 4 vCPUs (AMD EPYC), summing to 63 s.", "Its runs, timed or not, include those on the perfect crystal, and the semilocal search for the defect's structures."]}}